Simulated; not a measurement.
{"formula": "Mg(HSeO3)2", "space_group": "P2_1/c", "property": "relaxed structure and formation energy", "method": {"name": "r²SCAN", "program": "dft", "known_error": "On oxides and halides in our tests, it missed measured formation enthalpies by 0.07 eV per atom and volumes by 1% on average. Its competing phases and elements may have used any of our builds. Put on one zero, their energies agreed within 0.13 meV per atom in nine of ten, but about one magnetic run in fifty ended in another state."}, "notes": ["The hull is built from a list of measured and predicted phases of these elements, in the same method. Most of those were relaxed by a learned potential and then loosely by DFT, which in a few left the potential's cell as it was.", "A label such as O1 counts that element's sites, in the structure's order.", "The formation energy is relative to hcp Mg, H₂ molecules, trigonal Se and O₂ molecules.", "Our list of phases has no other structure of this formula, so none was compared.", "The gap in r²SCAN is typically 20 to 30% too narrow, by our tests."], "values": {"formation_energy_eV_per_atom": -1.32, "energy_above_hull_meV_per_atom": 0, "cohesive_energy_eV_per_atom": 3.91, "band_gap_eV": 4.89, "gap_is_direct": false, "least_direct_gap_eV": 5.04, "density_g_per_cm3": 3.51, "volume_Å3_per_atom": 12.07, "magnetic_order": "none", "dimensions_of_bonding": 3, "is_polar": false, "nearest_neighbours_Å": {"H–O": 1.01, "Se–O": 1.66, "Mg–O": 2.05}, "neighbours": {"Mg": "6 O (2 at 2.05, 2 at 2.07 and 2 at 2.12 Å) [MgO₆ octahedron, angles 85 to 95°]", "H": "1 O at 1.01 Å, facing 1 O at 1.62 Å (O–H···O 175°)", "Se": "3 O (1 at 1.66, 1 at 1.69 and 1 at 1.82 Å) [SeO₃ trigonal pyramid]", "O1": "1 Se at 1.66 Å and 1 Mg at 2.05 Å", "O2": "1 H at 1.62 Å (bonded to another atom), 1 Se at 1.69 Å and 1 Mg at 2.07 Å", "O3": "1 H at 1.01 Å, 1 Se at 1.82 Å and 1 Mg at 2.12 Å"}, "lowest_mixture_of_other_formulas": [{"formula": "MgSe2O5", "space_group": "Pbcn", "share_of_atoms": 0.582, "formation_energy_eV_per_atom": -1.415, "structure_is_from": "the Materials Project"}, {"formula": "Mg(HSeO3)2·4H2O", "space_group": "C2/c", "share_of_atoms": 0.418, "formation_energy_eV_per_atom": -1.183, "structure_is_from": "the Materials Project"}], "energy_above_that_mixture_meV_per_atom": -2}, "structure": {"cell": {"a": 5.575, "b": 5.26, "c": 10.551, "beta": 120.91}, "sites": [["Mg", "2a", 0, 0, 0], ["H", "4e", 0.2965, 0.0394, 0.5273], ["Se", "4e", 0.3226, 0.6825, 0.3349], ["O", "4e", 0.1747, 0.5751, 0.7203], ["O", "4e", 0.2572, 0.7474, 0.4714], ["O", "4e", 0.314, 0.2166, 0.5675]], "relaxed_in": "r²SCAN", "before_relaxation": {"source": "a measured one from the Crystallography Open Database", "space_group": "P2_1/c", "cell": {"a": 5.57, "b": 5.231, "c": 10.583, "beta": 120.81}, "sites": [["Mg", "2a", 0, 0, 0], ["H", "4e", 0.313, 0.075, 0.538], ["Se", "4e", 0.3253, 0.6816, 0.3345], ["O", "4e", 0.1778, 0.5791, 0.7184], ["O", "4e", 0.2529, 0.7497, 0.4677], ["O", "4e", 0.3176, 0.2172, 0.5677]]}}, "measured": ["Measured at an unlisted temperature: a = 5.570 Å, b = 5.231 Å, c = 10.583 Å and β = 120.81° (Boldt et al., Acta Crystallographica C, 1997; COD 2006189). The relaxed volume is 0.2% larger. In the measured cell, the relaxed fractional coordinates put every atom but H within 0.04 Å of its measured place, and every H within 0.22 Å. A measured place of H is often rough, above all where it was found with X-rays, which hardly see H and put it too near the atom that it is bonded to."], "notes_on_the_results": {"notes": ["DFT reaches this structure both by itself and after a learned potential has taken the relaxation's first steps. No distortion of lower symmetry was looked for, except any that an order of spins or orbitals brings, so the crystal may be unstable against one.", "Through its 6 O, Mg shares corners with 6 Se. Through its 3 O, Se shares corners with 3 Mg.", "No moments survive from a start with parallel spins.", "The band gap is indirect, from the zone-boundary point k = (0.5, 0.5, 0) to the zone-boundary point k = (0.5, 0, 0). The least direct gap lies at the zone-boundary point k = (0.5, 0, 0). Here k is in the reciprocal axes of the conventional cell."]}, "run_times": {"relaxation_and_ground_state": ["The learned potential PET-MAD, first guess at the structure, which DFT may not use (22 atoms): 15 s on 4 vCPUs (AMD EPYC).", "r²SCAN single point, 2 runs (22 atoms, 36 k-points, spin-polarised): 11 to 12 s each on 4 vCPUs (AMD EPYC).", "r²SCAN single point (22 atoms, 150 k-points): 11 s on 16 vCPUs (AMD EPYC).", "r²SCAN relaxation, 2 runs (22 atoms, 8 steps): 8 s (24 k-points) and 13 s (36 k-points) on 16 vCPUs (AMD EPYC).", "r²SCAN single point with band energies, 3 runs (22 atoms, 36 k-points): from 7 s to 8 s (both of those: bands at 33 k-points) on 16 vCPUs (AMD EPYC), summing to 23 s.", "Together these used 17 vCPU-minutes."]}}